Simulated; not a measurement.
{"formula": "Ca2Au3Al4Si", "space_group": "P-4m2", "property": "orbital make-up of the electronic states", "method": {"name": "r²SCAN, with Löwdin's projections of the states", "program": "our DFT code", "known_error": "In our tests on 61 crystals, our DFT code and VASP agreed within 0.05 eV on a centre and 1 point on a share nine times in ten, but another choice of orbitals often changes a share by 10 to 60% of itself, and typically moves a centre by 0.1 eV, or by 0.3 for an early metal's d and 0.7 for a metal's p."}, "notes": ["Our DFT code projects the states on free atoms' orbitals, made orthogonal by Löwdin's method, and our own script averages over energy, so counts and shares are approximate.", "A shell's centre is the mean energy of the middle 80% of its filled states, over all its element's atoms, and its marks are the means around their 10% and 90% points. Its count includes its share of the bonds, so a formally empty shell has one too.", "Energies are from the Fermi level, and states are counted down to −12 eV, or −17 for Al 3p and Si 3p. A shell may have gaps between its marks, so its centre is a mean and needn't be a level. Weight in a distant band can pull a mark far out, and the centre too.", "Densities of states are of both spins, and are converged to about 5%, except beside narrow peaks and in dips. Those at the Fermi level are averaged over about 0.1 eV, so beside a steep edge they take in its tail.", "The rest of the states lies in shells that aren't named, such as most elements' outer s, or in no orbital, as between the atoms. Most metals' empty p shells aren't projected on, so their neighbours' counts and shares take in part of that weight.", "The empty d shell of Ca is projected on for the shares, and not for the counts.", "The d shell of Ca is wide enough to take in part of the neighbours' states, so its weight at the Fermi level can be too high.", "These states are calculated without spin–orbit coupling, which would split Au 5d."], "structure": {"cell": {"a": 4.277, "c": 10.795}, "sites": [["Ca", "2g", 0, 0.5, 0.248], ["Au", "1a", 0, 0, 0], ["Au", "2g", 0, 0.5, 0.6345], ["Al", "1c", 0.5, 0.5, 0.5], ["Al", "1d", 0, 0, 0.5], ["Al", "2g", 0, 0.5, 0.8653], ["Si", "1b", 0.5, 0.5, 0]], "relaxed_in": "r²SCAN", "starting_structure": "a calculated one from the Alexandria database"}, "values": {"filled_shells": {"Au 5d": {"electrons_per_atom": 9.6, "centre_eV": -5.63, "lower_mark_eV": -6.6, "upper_mark_eV": -4.4}, "Al 3p": {"electrons_per_atom": 2.5, "centre_eV": -3.37, "lower_mark_eV": -7.6, "upper_mark_eV": -0.5}, "Si 3p": {"electrons_per_atom": 3.1, "centre_eV": -3.73, "lower_mark_eV": -7.4, "upper_mark_eV": -1.0}}, "states_at_the_fermi_level_per_eV_per_atom": 0.4, "mean_states_per_eV_per_atom_in_ranges_from_the_fermi_level": {"−1.5 to 0 eV": 0.38, "−0.3 to 0 eV": 0.39, "0 to 0.3 eV": 0.41, "0 to 1.5 eV": 0.3}, "shares_at_the_fermi_level_percent": {"Al 3p": 44, "Ca 3d": 20, "Au 5d": 7, "Si 3p": 7, "the rest": 23}, "states_at_the_fermi_level_per_eV_per_atom_of_its_element": {"Ca 3d": 0.4, "Au 5d": 0.09, "Al 3p": 0.44, "Si 3p": 0.26}}, "ground_state": {"method": "r²SCAN", "program": "our DFT code", "energy_above_hull_meV_per_atom": 60, "magnetic_order": "none"}, "notes_on_the_results": {"notes": ["Within 1.5 eV of the Fermi level the density of states, per eV and atom and averaged over about 0.1 eV, is highest (0.45) at −0.70 eV. Within 1.5 eV of the Fermi level it is lowest (0.15) at the upper end of that range."]}, "run_times": {"this_property": ["Our DFT code, r²SCAN single point with density of states, 2 runs (10 atoms, 256 k-points, 1,350-point k-mesh for the density of states): 23 to 27 s each on 16 vCPUs (AMD EPYC).", "Of these, the runs added for the analysis of the shells (methods run: r²SCAN) used 6.1 vCPU-minutes.", "Of these, the runs added for the analysis of the Fermi level (methods run: r²SCAN) used 7.2 vCPU-minutes.", "A calculation may also rest on runs that weren't added for it."]}}